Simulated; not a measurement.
{"formula": "LaPdIn2", "space_group": "Cmcm", "property": "pair of antisites", "of": {"defect": "In and Pd on each other's sites", "charge": 0}, "method": {"name": "r²SCAN supercell, relaxed in a fixed cell", "program": "dft", "known_error": "It wasn't checked against measurement; in our tests larger cells changed it by up to 0.52 eV, and may change it by more where the two atoms aren't neighbours or leave their sites."}, "notes": ["Two nearby atoms of unlike elements, from among In, La and Pd, were exchanged in a supercell of 48 atoms that repeats every 10.8 Å, and all atoms were relaxed in the fixed cell."], "caution": "The crystal's structure or ground state is in some doubt; see the notes after the results.", "values": {"energy_to_exchange_two_nearby_atoms_eV": 0.59}, "structure": {"cell": {"a": 4.679, "b": 10.833, "c": 7.528}, "sites": [["La", "4c", 0, 0.0755, 0.25], ["Pd", "4c", 0, 0.7941, 0.25], ["In", "8f", 0, 0.3596, 0.0512]], "relaxed_in": "r²SCAN", "starting_structure": "a measured one from the Crystallography Open Database"}, "ground_state": {"method": "r²SCAN", "program": "dft", "energy_above_hull_meV_per_atom": 4, "magnetic_order": "none"}, "notes_on_the_results": {"notes": ["The cheapest pair that stays exchanged is In–Pd (2.81 Å), whose exchange takes 0.59 eV.", "The mean distance to the atoms that were nearest to each site goes from 2.94 to 2.92 Å with Pd on In's site (2 Pd and 3 In, which end at 2.79 to 3.03 Å) and from 2.88 to 3.04 Å with In on Pd's site (1 La, 1 Pd and 5 In, which end at 2.90 to 3.25 Å).", "A learned potential (PET-OMat) gave DFT its first guesses, and found no other low minimum by pushing the atoms around this pair, leaving aside any in which it goes back. Also relaxed: In–Pd (2.87 Å), 0.06 eV higher; In–La (3.33 Å), 1.00 eV higher. Part of that comparison is only on the relaxation's coarser k-points. La–Pd (3.33 Å) doesn't count, since on relaxing one of the two atoms goes back to its own site. Further pairs were relaxed only with that potential, which puts In–La (3.42 Å), In–La (3.63 Å) and La–Pd (3.05 Å) higher, though it can misrank them.", "The remaining notes are on the crystal's structure and ground state.", "Learned potentials relaxed some other structures of this formula and put them higher, and DFT didn't calculate them, so one may still be lower."]}, "run_times": {"this_property": ["The learned potential PET-OMat, relaxations of a supercell with an antisite pair (48 atoms, 7 defect positions): 29 s on 16 vCPUs (Intel Xeon).", "r²SCAN relaxation in a fixed cell, 2 runs (48 atoms, 16 k-points, 5 steps): 48 to 51 s each on 16 vCPUs.", "r²SCAN relaxation in a fixed cell, 2 runs (48 atoms, 16 k-points): 5 s (4 steps) and 6 s (5 steps) on one H100 GPU.", "r²SCAN relaxation in a fixed cell (48 atoms, 16 k-points, 19 steps): 6.6 min on 4 vCPUs (Intel Xeon 6975P-C).", "r²SCAN single point, 10 runs (48 atoms): from 71 s (16 k-points, spin-polarised) to 5.4 min (144 k-points) on 16 vCPUs, summing to 22 min.", "r²SCAN single point, 2 runs (8 atoms): 14 s (96 k-points) and 61 s (864 k-points) on 4 vCPUs (Intel Xeon Platinum 8175M).", "Together these used 7.0 vCPU-hours and 11 s of an H100.", "Its runs, timed or not, include those on the perfect crystal."]}}